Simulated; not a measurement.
{"fragment": "Ru(C2H5)(CO)2", "formula": "RuC4H5O2", "face": "Ru(10-15)", "about": "Part of a network of reactions for the thermal atomic layer deposition of Ru on itself. The slab was cut from the crystal at rev-vdW-DF2's lattice (a = 2.711, c = 4.276 Å), and is 7.2 Å thick, with its lowest 50% of atoms held. It has narrow (0001) terraces, between steps of both close-packed sorts. In rev-vdW-DF2's tests of this slab with Cl, CO and an adatom, a finer k-mesh than the energies' moved an energy of adsorption by up to 0.01 eV (0.6%), a wider cell (where the site was the same) by 0.01 eV (0.6%), and more held layers by 0.13 eV (7.0%), where the percentages are of those energies' mean size.", "method": "Plane-wave PAW DFT. rev-vdW-DF2 made the structures and vibrations, from starts that learned potentials proposed, and r²SCAN+rVV10, optB88-vdW and RPBE are single points on those structures. optB88-vdW is close kin to rev-vdW-DF2, so their agreement shows little, and RPBE has no dispersion, so it binds large fragments too weakly. A star marks what is adsorbed. Each fragment is alone in its cell on a clean face, where a film that grows is crowded and rough. Energies are electronic, with no zero-point energy unless they say so. The slab is Ru80, with its lowest 40 atoms held, in a cell of 1.35 nm² by 25 Å, with a dipole correction. Its k-mesh is 2×2 shifted for structures and 3×3 for energies, which are extrapolated from a Gaussian smearing of 0.2 eV. Each energy had a search for lower electronic states. rev-vdW-DF2's also tested for a magnet, and the other methods have spin only where it found one. Free molecules and solids were relaxed in rev-vdW-DF2 too, in cells and meshes of their own, and each method has one cutoff for them and the slab. Atoms count as bonded within 1.22 times the sum of their covalent radii plus 0.1 Å, and hollows of different stacking aren't told apart. Wavenumbers are with the slab held still, so by the reduced mass the stretch of a bond to one of its atoms is too low, by up to about half where that atom is much the lighter.", "search": "The learned potential PET-MAD relaxed 112 starts, which were made by docking it at random sites. It then tried 96 changes to the lowest. Another learned potential relaxed 144 more starts. DFT relaxed 5 of the proposed structures.", "known_errors": ["Against 9 binding energies of H, O and small molecules on Ru, Rh and Ir, derived from measurements, the mean absolute error was 0.33 eV (29% of the mean size) in rev-vdW-DF2, 0.49 (43%) in r²SCAN+rVV10, 0.33 (29%) in optB88-vdW and 0.29 (25%) in RPBE. In rev-vdW-DF2, all of them were too strong. RPBE's error is mostly that of NH₃ and two alkanes, which it binds too weakly or not at all. In rev-vdW-DF2, 7 differences between them of over 0.2 eV (0.61 on average) were 25% off, and 100% had the right sign. So rev-vdW-DF2 missed our pass mark (0.2 eV and 25%, with differences under 50% off and 85% right in sign). Trends between faces are barely tested. No measured case had a halogen, a precursor or a large ligand, or was on Mo or a compound.", "In all 26 whole reactions that were checked against tabulated enthalpies (of metal halides, carbonyls and RuO₄), all four methods put the way from the gaseous precursor to the film too far uphill, by a mean 1.6 to 1.9 eV a molecule (47% to 57% of the mean size). Their spread doesn't show this error, and how it's shared among the steps is unknown.", "A random 75 early fragments were searched again, about three times as hard and from another seed. In rev-vdW-DF2 that found a state over 0.1 eV lower (3% of a mean formation energy) in 6 of them, by at most 0.8 eV. The larger ones among them had had about 50 to 65 starts on PET-MAD, where later ones have 112."], "first_starts_that_became_something_else_on_PET-MAD": {"Ru(C2H5)(CO)* + CO*": 11, "Ru(CO)2* + C2H5*": 3}, "formation_energy_eV": {"reaction": "Ru(solid) + 4 CH4(g) + 2 H2O(g) → Ru(C2H5)(CO)2* + 7.5 H2(g)", "rev-vdW-DF2": 2.45, "r²SCAN+rVV10": 2.64, "optB88-vdW": 2.36, "RPBE": 4.31, "range": "1.95 eV, 66% of their mean size (0.28 eV without RPBE)", "signs": "agree"}, "in_rev-vdW-DF2": {"bonded": "Ru to 5 Ru; C to 1 Ru (×3); O to 1 Ru", "bonds_to_the_slab_Å": {"Ru1–Ru(s)": [2.58, 2.64, 2.68, 2.74, 2.92], "C2–Ru(s)": [2.13], "C9–Ru(s)": [2.05], "C11–Ru(s)": [2.03], "O12–Ru(s)": [2.38]}, "own_bonds_Å": {"Ru1–C2": 2.42, "Ru1–H4": 1.95, "C2–H4": 1.16, "C2–C5": 1.52, "Ru1–C9": 2.0, "C9–O10": 1.19, "Ru1–C11": 2.01, "C11–O12": 1.23}, "bader_charge_e": -0.85, "bader_charges_e": {"Ru1": 0.39, "C2": -0.24, "C5": -0.02, "C9": 0.65, "O10": -1.09, "C11": 0.52, "O12": -1.1}, "work_function_eV": {"clean": 4.87, "with_it": 4.83}, "d_band_centre_of_the_bonded_atoms_when_clean_eV": -1.43, "largest_move_of_a_slab_atom_Å": 0.08, "wavenumbers_cm-1": "56 80 95 98 124 129 154 184 204 211 264 314 321 338 364 395 405 423 472 549 856 924 979 1125 1196 1297 1359 1384 1473 1503 1692 2357 2542 2905 2938 2956", "poses_and_their_eV_above_it_on_the_structures_mesh": [["Ru to 5 Ru; C to 1 Ru (×3); O to 1 Ru", 0.0], ["Ru to 5 Ru; C to 1 Ru (×2); H to 1 Ru", 0.29]], "structure_Å": "Ru1 0.00 0.00 0.76; C2 1.39 1.60 1.92; H3 2.27 1.29 2.50; H4 0.56 0.94 2.37; C5 1.00 3.05 2.18; H6 0.08 3.35 1.64; H7 1.86 3.76 1.93; H8 0.84 3.28 3.25; C9 0.90 -1.73 1.21; O10 0.72 -2.57 2.03; C11 -1.95 0.26 1.17; O12 -2.88 0.64 1.87; Ru(s) -0.09 1.16 -1.55; Ru(s) 0.18 -1.59 -1.47; Ru(s) -2.15 -0.50 -0.70; Ru(s) 2.12 1.40 -0.08; Ru(s) 2.44 -1.36 -0.11; Ru(s) -4.41 0.67 0.06"}, "run_times": ["a search for a fragment's poses with the learned potential PET-MAD (92 atoms): 895 s on 16 vCPUs (AMD EPYC).", "relaxations with a learned potential, and not DFT (92 atoms): 45 s on one shared H100.", "rev-vdW-DF2 relaxation of a slab, 6 runs (80 to 92 atoms): 45 to 604 s each on 16 vCPUs (AMD EPYC, Intel Xeon).", "rev-vdW-DF2 single point on a slab, with a search for lower electronic states, 3 runs (80 to 92 atoms): 31 to 646 s each on 16 vCPUs (AMD EPYC, Intel Xeon).", "r²SCAN+rVV10 single point on a slab, with a search for lower electronic states, 2 runs (80 to 92 atoms): 170 to 273 s each on 16 vCPUs (AMD EPYC).", "optB88-vdW single point on a slab, with a search for lower electronic states, 2 runs (80 to 92 atoms): 45 to 96 s each on 16 vCPUs (AMD EPYC).", "RPBE single point on a slab, with a search for lower electronic states, 2 runs (80 to 92 atoms): 39 to 67 s each on 16 vCPUs (AMD EPYC).", "rev-vdW-DF2 force constants of an adsorbate by finite differences in the DFT code, 2 runs (92 atoms): 1,053 to 1,135 s each on 16 vCPUs (AMD EPYC)."]}